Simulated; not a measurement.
{"formula": "BaRhGe", "space_group": "P4/nmm", "property": "plasma frequency and Fermi velocity", "method": {"name": "r²SCAN+rVV10", "program": "The DFT code and BoltzTraP2 26.3.1", "known_error": "In our tests on 28 metals, its plasma frequencies missed the measured ones by 13% in the median and were mostly too high, most of all in the magnets Fe and FeSn, at 1.7 and 2.6 times the measured."}, "notes": ["BoltzTraP2 interpolated the bands from 126 irreducible k-points. The sums over the Fermi surface are at 300 K, without spin–orbit coupling. The plasma frequency is Drude's, unscreened. All electrons are taken to have one mean free path λ, which isn't calculated. Correlations that make electrons heavier are left out.", "These are the figures of the magnetic order that is given, and can change much with that order.", "The remaining notes are on the crystal's structure and ground state.", "r²SCAN+rVV10 can give a metal moments that are too large, or that the real one lacks, and can choose the wrong order."], "caution": "The crystal's structure or ground state is in some doubt; see the notes after the results.", "values": {"plasma_frequency_eV": 2.48, "rms_fermi_velocity_1e5_m_per_s": 3.94, "resistivity_times_mean_free_path_1e-16_ohm_m2": 32.8, "lowest_plasma_frequency_eV": 1.61, "highest_plasma_frequency_eV": 2.82, "resistivity_times_mean_free_path_along_best_axis_1e-16_ohm_m2": 25.9, "resistivity_times_mean_free_path_along_worst_axis_1e-16_ohm_m2": 69.8, "spin_polarisation_of_current_percent": -16}, "structure": {"origin_choice": 2, "cell": {"a": 4.183, "c": 9.678}, "sites": [["Ba", "2c", 0.25, 0.25, 0.2942], ["Rh", "2a", 0.75, 0.25, 0], ["Ge", "2c", 0.25, 0.25, 0.8684]], "relaxed_in": "r²SCAN+rVV10", "starting_structure": "a calculated one from the Open Quantum Materials Database"}, "ground_state": {"method": "r²SCAN+rVV10", "program": "dft", "energy_above_hull_meV_per_atom": 0, "magnetic_order": "ferromagnetic", "kind_of_order_is_decided_in_this_method": false}, "notes_on_the_results": {"notes": ["The plasma frequency is 2.82 eV in the ab plane and 1.61 along c, with a root mean square of 2.48.", "The resistivity times λ is 25.9 × 10⁻¹⁶ Ω m² in the ab plane and 69.8 along c, with a harmonic mean of 32.8.", "The mean plasma frequency is 1.60 eV for the majority spin and 1.89 eV for the minority spin, which add in squares. In these sums the two spins have 0.11 and 0.32 states per eV and atom, with root-mean-square velocities of 4.99 and 3.49 × 10⁵ m/s. With one relaxation time, the current's spin polarisation is 16%, in favour of the minority spin.", "The remaining notes are on the crystal's structure and ground state.", "The magnetic order is undecided, since a rougher run with opposed spins, which are slight within the atomic spheres, ended near or below parallel spins and wasn't followed up."]}, "run_times": {"this_property": ["r²SCAN+rVV10 single point with band energies, 3 runs (6 atoms, 576 k-points, spin-polarised): from 12 s (bands at 56 k-points) to 41 s (bands at 320 k-points) on 16 vCPUs (AMD EPYC), summing to 79 s.", "BoltzTraP2, band interpolation and Boltzmann transport, 2 runs (6 atoms, 10 bands): 4 s (126 irreducible k-points) and 5 s (56 irreducible k-points) on 4 vCPUs (AMD EPYC).", "Together these used 22 vCPU-minutes."]}}